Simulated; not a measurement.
{"material": "amorphous Ge₃₄S₃₆Te₃₀", "family": "selector and phase-change alloys", "design": {"base": "Ge", "second": "Te", "second_percent": 30, "third": "S", "third_percent": 36, "fourth": null, "fourth_percent": 0}, "nominal_atomic_percent": {"Ge": 34.0, "S": 36.0, "Te": 30.0}, "method": "One cell of this glass, which learned potentials quenched from the melt and DFT then relaxed. One cell's values scatter about the glass's. The melts were cooled under a load, which was chosen to bring six trial glasses near their measured densities. So fast a quench leaves more disorder than a real glass has, and the composition may really crystallise or unmix. VASP then calculated the cells in r²SCAN+rVV10 at one k-point, without spin. A cell counts as relaxed if no force is over 0.15 eV/Å. A learned potential proposes how the ions follow a strain or a field, and directions in which it slides are pinned. That can leave one cell's modulus a fifth too high. The moduli are Voigt's averages, an upper bound. Neighbours are counted within 0.4 Å of the sum of their covalent radii but not across four-membered rings, and their means are over the atoms. The mean bond length averages each kind of bond's median. The formation energy is from the elements' crystals and molecules, whose runs had their own cutoff and k-meshes, with no correction. The electrons' responses are plain r²SCAN's. The spectrum is of independent electrons on a finer mesh, with the empty bands raised by HSE06's shift. Tauc's line is fitted where α is 100,000 to 400,000 per cm. The index is at 1550 nm, from that spectrum alone. The index leaves out the defects' absorption, below the Tauc gap or under 0.25 eV in r²SCAN. A nearly gapless cell's index can be a fifth from the others'.", "check_against_measurements": {"summary": "Against measurements on chalcogenide films and glasses, this method's mean error, and its root-mean-square error in a change, were: density 3% low and 4% (32 cases, and 1 with no value); Young's modulus 14% low and 20% (32 cases); index 7% high and 11% (18 cases); dielectric constant κ 4% high and 24% (8 cases, and 2 with no value); Tauc gap 22% low and 29% (27 cases). Over amorphous materials of all sorts, they were 1% high and 2% for 50 bond lengths, and 1% high and 13% for 53 coordination numbers. Between like materials the Tauc gap did no better than predicting no change. There were too few cases to judge dielectric constant κ. No formation energy or thermal conductivity was compared.", "properties": {"density": {"bar": "met", "least_change_taken_as_resolved": "10%"}, "Young's modulus": {"bar": "missed, with an error in a change of 20%, against a bar of 13% and 44% for predicting no change", "least_change_taken_as_resolved": "22%"}, "refractive index": {"bar": "missed, with an error in a change of 11%, against a bar of 3.5% and 22% for predicting no change", "least_change_taken_as_resolved": "13%"}, "mean bond length": {"bar": "missed, with an error in a change of 2.7% among films, against a bar of 2% and 22% for predicting no change", "least_change_taken_as_resolved": "4%"}, "mean coordination number": {"bar": "missed, with an error in a change of 13% (15% among films), against a bar of 10% and 69% for predicting no change", "least_change_taken_as_resolved": "17%"}}, "failed": {"Tauc gap, between like materials": "an error in a change of 29%, against a bar of 9% and 24% for predicting no change"}}, "atoms_in_the_cell": {"Ge": 34, "S": 36, "Te": 30}, "density_g_per_cm3": 4.192, "youngs_modulus_gpa": 25.488, "mean_coordination": 2.7, "mean_bond_length_angstrom": 2.44, "formation_energy_ev_per_atom": -0.129, "refractive_index": 3.01, "tauc_gap_ev": 0.87, "bulk_modulus_gpa": 16.616, "shear_modulus_gpa": 10.242, "hse06_gap_between_levels_at_gamma_ev": 1.339, "failures": ["It gave no response to a field. The electrons didn't reach self-consistency."], "structure_from_the_learned_potential": {"cubic_cell_side_angstrom": 14.208, "positions_angstrom": {"Ge": [[12.843, 3.524, 11.484], [13.486, 2.225, 3.566], [9.043, 3.387, 5.661], [11.653, 12.703, 8.007], [11.252, 8.797, 6.488], [8.067, 0.489, 4.108], [11.756, 0.287, 10.845], [3.189, 1.212, 13.828], [7.387, 5.525, 13.417], [8.341, 0.037, 12.001], [9.716, 2.896, 13.174], [3.001, 1.338, 11.365], [9.619, 11.104, 5.697], [5.571, 8.986, 6.345], [5.983, 1.13, 6.824], [13.327, 5.424, 4.365], [1.526, 4.949, 12.708], [5.48, 12.542, 13.524], [6.628, 9.415, 0.294], [2.816, 3.629, 1.331], [9.76, 5.954, 7.871], [14.163, 8.895, 4.131], [4.148, 13.11, 9.851], [6.955, 6.812, 9.653], [13.864, 6.613, 9.79], [6.748, 5.719, 6.322], [11.88, 10.385, 0.442], [12.692, 12.059, 11.309], [10.177, 2.778, 2.528], [5.097, 11.685, 3.67], [10.02, 12.625, 1.646], [2.047, 2.253, 5.203], [13.857, 8.609, 12.344], [7.766, 13.137, 9.311]], "S": [[5.398, 7.02, 5.195], [13.555, 4.795, 13.157], [9.159, 6.513, 9.931], [10.237, 4.4, 4.063], [11.626, 1.143, 2.964], [8.846, 12.607, 3.751], [6.871, 3.781, 5.247], [10.659, 3.951, 0.681], [12.478, 0.416, 8.594], [6.903, 11.583, 0.769], [8.196, 1.797, 2.292], [8.338, 1.062, 10.03], [12.342, 7.851, 10.843], [8.71, 12.224, 11.213], [10.638, 3.671, 11.316], [9.408, 12.655, 7.57], [6.504, 0.3, 13.288], [6.61, 10.466, 5.057], [5.902, 0.436, 4.562], [11.766, 6.74, 7.472], [13.584, 1.467, 11.749], [9.964, 0.705, 13.419], [7.571, 3.367, 12.848], [4.654, 2.706, 0.422], [13.392, 4.42, 9.524], [12.11, 10.999, 9.336], [6.137, 5.157, 8.375], [13.694, 4.096, 2.431], [8.652, 6.858, 6.174], [1.338, 2.231, 0.383], [9.751, 3.745, 7.731], [9.927, 10.323, 1.521], [11.225, 10.846, 12.57], [9.353, 1.208, 5.768], [2.481, 5.633, 0.389], [4.952, 0.94, 10.331]], "Te": [[3.38, 4.02, 3.826], [7.378, 8.01, 2.353], [5.551, 6.393, 11.79], [12.943, 12.411, 1.637], [6.302, 5.635, 1.601], [3.223, 6.66, 8.033], [8.25, 9.094, 12.451], [3.742, 9.318, 2.903], [3.088, 9.47, 6.84], [5.023, 11.136, 11.374], [1.085, 10.766, 2.665], [4.011, 9.219, 0.138], [12.304, 12.111, 5.548], [5.326, 12.612, 7.541], [3.302, 13.06, 0.624], [2.673, 3.778, 10.702], [1.751, 7.261, 11.422], [1.114, 0.383, 3.644], [3.446, 1.958, 7.319], [0.623, 6.848, 7.345], [11.663, 8.24, 3.834], [13.88, 3.125, 6.026], [13.839, 9.784, 6.669], [0.764, 10.908, 11.939], [9.565, 6.952, 13.451], [3.193, 12.175, 5.646], [6.775, 9.204, 8.654], [1.624, 13.702, 10.184], [13.006, 8.053, 0.528], [1.443, 6.794, 4.021]]}}, "structure_relaxed_by_dft": {"cubic_cell_side_angstrom": 14.345, "positions_angstrom": {"Ge": [[12.957, 3.588, 11.631], [13.599, 2.252, 3.582], [9.097, 3.399, 5.662], [11.756, 12.883, 8.109], [11.414, 8.888, 6.65], [8.146, 0.448, 4.132], [11.89, 0.398, 10.914], [3.19, 1.206, 13.949], [7.498, 5.496, 13.545], [8.38, 14.322, 12.119], [9.805, 2.821, 13.312], [2.981, 1.341, 11.48], [9.836, 11.163, 5.764], [5.622, 9.01, 6.431], [6.11, 1.264, 6.831], [13.415, 5.459, 4.363], [1.476, 5.073, 12.79], [5.539, 12.668, 13.691], [6.783, 9.499, 0.313], [2.842, 3.69, 1.228], [9.826, 6.002, 7.89], [14.282, 8.989, 4.268], [4.313, 13.303, 9.963], [7.035, 6.755, 9.721], [13.94, 6.743, 9.908], [6.775, 5.733, 6.361], [11.986, 10.563, 0.449], [12.812, 12.325, 11.426], [10.267, 2.732, 2.536], [5.199, 11.695, 3.754], [10.139, 12.747, 1.741], [2.104, 2.304, 5.132], [13.921, 8.8, 12.42], [7.917, 13.273, 9.363]], "S": [[5.352, 7.033, 5.302], [13.659, 4.878, 13.306], [9.253, 6.492, 9.982], [10.294, 4.391, 4.051], [11.736, 1.127, 3.029], [8.887, 12.693, 3.794], [6.917, 3.804, 5.237], [10.788, 3.87, 0.672], [12.6, 0.467, 8.641], [7.073, 11.711, 0.672], [8.284, 1.745, 2.297], [8.37, 1.048, 10.154], [12.415, 8.045, 10.898], [8.709, 12.291, 11.283], [10.737, 3.66, 11.466], [9.503, 12.808, 7.626], [6.552, 0.298, 13.408], [6.69, 10.476, 5.145], [5.983, 0.457, 4.619], [11.858, 6.727, 7.466], [13.756, 1.548, 11.83], [10.033, 0.615, 13.531], [7.66, 3.302, 13.016], [4.657, 2.788, 0.258], [13.455, 4.552, 9.667], [12.128, 11.215, 9.496], [6.19, 5.124, 8.424], [13.823, 4.113, 2.429], [8.666, 6.912, 6.221], [1.347, 2.247, 0.399], [9.765, 3.783, 7.743], [10.01, 10.452, 1.511], [11.296, 11.228, 12.783], [9.404, 1.209, 5.809], [2.467, 5.715, 0.329], [4.973, 1.046, 10.473]], "Te": [[3.444, 4.054, 3.733], [7.531, 8.057, 2.353], [5.661, 6.304, 11.867], [13.094, 12.419, 1.889], [6.313, 5.753, 1.54], [3.177, 6.689, 8.198], [8.339, 9.052, 12.569], [3.817, 9.351, 2.935], [3.152, 9.66, 6.91], [4.99, 11.297, 11.544], [1.102, 10.817, 2.76], [4.15, 9.275, 0.174], [12.428, 12.225, 5.683], [5.616, 12.772, 7.718], [3.415, 13.245, 0.75], [2.607, 3.799, 10.834], [1.692, 7.414, 11.515], [1.099, 0.401, 3.656], [3.485, 1.914, 7.241], [0.625, 6.904, 7.445], [11.742, 8.532, 3.947], [14.079, 3.195, 6.03], [14.03, 9.77, 6.861], [0.749, 11.067, 11.98], [9.663, 6.939, 13.616], [3.342, 12.274, 5.768], [6.745, 9.173, 8.799], [1.746, 13.82, 10.115], [13.078, 8.196, 0.459], [1.401, 6.864, 4.089]]}}, "run_times": ["melt and quench on a learned NEP in LAMMPS, and an anneal on PET-MAD-S 1.6, 6 runs (100 atoms): 835 to 853 s each on 4 vCPUs (AMD EPYC).", "r²SCAN+rVV10 relaxation in VASP, 6 runs (100 atoms): 442 to 1,510 s each on 16 vCPUs (AMD EPYC, Intel Xeon).", "r²SCAN response to a field in VASP, 3 runs (100 atoms): 3,059 to 3,227 s each on 16 vCPUs (AMD EPYC).", "r²SCAN+rVV10 force constants in VASP, 3 runs (100 atoms): 547 to 999 s each on 16 vCPUs (AMD EPYC).", "r²SCAN+rVV10 elastic constants in VASP, 6 runs (100 atoms): 777 to 1,529 s each on 16 vCPUs (AMD EPYC, Intel Xeon).", "HSE06 levels in VASP, 4 runs (100 atoms): 144 to 217 s each on 16 vCPUs (AMD EPYC, Intel Xeon).", "r²SCAN optical spectrum in VASP, 4 runs (100 atoms): 581 to 873 s each on 16 vCPUs (AMD EPYC).", "r²SCAN response to a field in VASP, with no result: 4,694 s on 16 vCPUs (AMD EPYC)."]}